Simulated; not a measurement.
{"formula": "Rb2SeF6", "space_group": "P-3m1", "property": "refractive index and optical absorption", "method": {"name": "r²SCAN by independent particles, moved to HSE06's gap, without excitons, local fields, phonons or spin–orbit coupling", "program": "dft", "known_error": "In our tests on 54 crystals with direct gaps over 1.2 eV, it missed the refractive index measured below the gap by 3% on average, while Abbe numbers were about a quarter too high, and absorption near the edge was often only half the measured."}, "notes": ["The onsets rest on HSE06's gap, which is too narrow in such halides, and leave out excitons, which lower a real edge and so take back part of that error. In our tests on five, that gap lay from 1.5 eV under the measured edge of absorption to 0.3 above it.", "The remaining notes are on the crystal's structure and ground state.", "The gap of a halide in r²SCAN is typically 25 to 35% too narrow, by our tests."], "values": {"refractive_index_at_long_wavelengths": 1.63, "electronic_permittivity": 2.66, "refractive_index_at_589_nm": 1.66, "refractive_index_at_589_nm_by_polarisation": {"across c": 1.66, "along c": 1.64}, "birefringence_at_long_wavelengths": 0.021, "birefringence_at_589_nm": 0.02, "abbe_number": 35, "onset_of_direct_absorption_at_1_per_μm_eV": 5.75, "onset_above_band_gap_eV": 0.33, "onset_of_direct_absorption_at_10_per_μm_eV": 5.77, "direct_absorption_at_589_nm_per_μm": 0, "efficiency_of_an_ideal_solar_cell_0.5_μm_thick_by_direct_absorption_percent": 0.0}, "structure": {"cell": {"a": 5.983, "c": 4.801}, "sites": [["Rb", "2d", "1/3", "2/3", 0.2931], ["Se", "1a", 0, 0, 0], ["F", "6i", 0.1573, 0.8427, 0.7773]], "relaxed_in": "r²SCAN", "starting_structure": "a calculated one, made by putting other elements into a structure from the Materials Project or the Crystallography Open Database and relaxing it with the learned potential PET-OMat"}, "ground_state": {"method": "r²SCAN", "program": "dft", "energy_above_hull_meV_per_atom": 0, "magnetic_order": "none"}, "notes_on_the_results": {"notes": ["Every transition is moved up by 0.99 eV, which makes the least direct gap 5.75 eV, as in HSE06. The band gap in HSE06 is 5.42 eV, and without phonons nothing is absorbed between the two.", "The transition across r²SCAN's least direct gap, at A, is weak: its Kane energy 2|p|²/m is 0.99 eV, as a mean over polarisations (0.00 across c and 3.0 along c). The first transition at that point whose mean Kane energy is 1 eV or more lies 0.73 eV higher. But absorption is strong just above that gap, so the transition across the least direct gap doesn't describe the edge.", "Some polarisation reaches 1 per μm at 5.75 eV, and at 5.83 eV all of them do, a spread of 0.08 eV. By axis, it is first reached at 5.83 eV across c and 5.75 eV along c.", "Up to 13 eV, the mean ε₂, smoothed by 0.1 eV, has 6 peaks, of which the lowest in energy and the most prominent are 4.2 at 5.9 eV, 6.6 at 6.4 eV, 2.2 at 8.7 eV and 8.4 at 9.9 eV."]}, "run_times": {"this_property": ["HSE06 single point with band energies (9 atoms, 48 k-points, bands at 1 k-point): 12 s on 16 vCPUs (Intel Xeon).", "r²SCAN single point with independent-particle optics (9 atoms, 150 k-points, 69 bands, k·p interpolation between the k-points): 24 s on 4 vCPUs (Intel Xeon).", "r²SCAN single point with independent-particle optics (9 atoms, 150 k-points, 1 k-point for the optics, 20 empty bands): 10 s on 4 vCPUs (Intel Xeon).", "Together these used 5.5 vCPU-minutes."]}}